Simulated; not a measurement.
{"formula": "CsDyCdSe3", "space_group": "Cmcm", "property": "the band gap in LAK, TASK, mTASK or HLE17, semilocal stand-ins for a hybrid", "method": {"name": "a meta-GGA made for gaps, starting from the crystal as relaxed in r²SCAN+rVV10", "program": "VASP 6.6.1", "settings": {"functional": "TASK"}, "run_in": "TASK", "in_general": "Each meta-GGA is self-consistent on the ground state's structure and magnetic order, without spin–orbit coupling. In our tests against measured gaps, mean errors for s–p semiconductors and wide-gap insulators were: TASK +0.1 and −0.5 eV, mTASK +0.4 and +0.5, LAK −0.2 and −2.4, HLE17 −0.3 and −1.7, and r²SCAN −0.6 and −2.5. All were low for oxides with empty d shells, and TASK averaged −0.7 in oxides and fluorides. VASP gives the levels, and our own scripts find the band edges. Any check in GPAW calls Libxc through a wrapper of our own for LAK and HLE17, and makes some of its PAW files afresh.", "caveats": ["Our PAW files hold the 4f electrons of Dy in the core, as those of a trivalent ion, so its 4f moments and levels are left out unless a method treats that shell by name."]}, "structure": {"cell": {"a": 4.239, "b": 15.825, "c": 11.058}, "sites": [["Cs", "4c", 0, 0.257, 0.25], ["Dy", "4a", 0, 0, 0], ["Cd", "4c", 0, 0.543, 0.25], ["Se", "4c", 0, 0.9407, 0.25], ["Se", "8f", 0, 0.3792, 0.5439]], "relaxed_in": "r²SCAN+rVV10", "starting_structure": "a measured one from the Crystallography Open Database"}, "values": {"band_gap_in_TASK_in_eV": 3.67, "excess_of_the_least_direct_gap_over_the_band_gap_in_TASK_in_eV": 0}, "notes_on_the_results": {"notes": ["Band gap in TASK, by VASP, on the structure that r²SCAN+rVV10 gave: 3.67 eV, direct, at Γ.", "Band gap in r²SCAN+rVV10 itself, by our DFT code in the ground state: 2.63 eV, indirect, from Γ to the zone-boundary point k = (0, 1, 0). Here k is in the reciprocal axes of the conventional cell."]}, "run_times": {"this_calculation": ["VASP, TASK ground state and band-edge search (12 atoms, 24 k-points): 3.2 min on 16 vCPUs (Intel Xeon)."]}}